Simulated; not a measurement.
{"formula": "Cs2SeI6", "space_group": "Fm-3m", "property": "band gap", "method": {"name": "HSE06, without phonons or spin–orbit coupling, but for the values that name the coupling", "program": "dft", "known_error": "In our tests on 150 semiconductors to which it gave 1 to 4 eV, HSE06 missed the measured gap by 0.3 eV on average, and was up to about 1 eV too narrow in ionic ones."}, "notes": ["The change that spin–orbit coupling makes to the gap is from HSE06 made self-consistent with it.", "In our tests on 16 gaps under 4 eV, HSE06 with the coupling was 0.2 eV narrower than measured on average, and it can be 1 eV narrower in an ionic crystal."], "structure": {"cell": {"a": 11.453}, "sites": [["Cs", "8c", 0.25, 0.25, 0.25], ["Se", "4a", 0, 0, 0], ["I", "24e", 0.2464, 0, 0]], "relaxed_in": "r²SCAN+rVV10", "starting_structure": "a calculated one, made by putting other elements into a structure from the Materials Project or the Crystallography Open Database and relaxing it with the learned potential PET-OMat"}, "values": {"band_gap_eV": 1.37, "gap_type": "indirect", "valence_top_at": "Γ", "conduction_bottom_at": "L", "least_direct_gap_eV": 1.66, "least_direct_gap_at": "L", "band_gap_with_spin_orbit_eV": 1.14, "least_direct_gap_with_spin_orbit_eV": 1.38}, "ground_state": {"method": "r²SCAN+rVV10", "program": "dft", "energy_above_hull_meV_per_atom": 0, "band_gap_eV": 0.85, "band_gap_with_spin_orbit_eV": 0.66, "magnetic_order": "none"}, "run_times": {"this_property": ["HSE06 single point, 2 runs (9 atoms): 10 s (2×2×2 k-mesh) and 39 s (4×4×4 k-mesh) on 16 vCPUs (Intel Xeon).", "HSE06+SOC single point (9 atoms, 2×2×2 k-mesh): 27 s on 16 vCPUs (Intel Xeon).", "Together these used 20 vCPU-minutes."]}}